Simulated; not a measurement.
{"formula": "CuSnSbS4", "space_group": "Imma", "property": "band gap", "method": {"name": "HSE06, without phonons or spin–orbit coupling, but for the values that name the coupling", "program": "dft", "known_error": "In our tests HSE06 closed several narrow gaps, of up to 0.3 eV, and an optical one of 0.75 eV. A zero can also be false where the real crystal has a lower symmetry."}, "notes": ["The calculation keeps the crystal's symmetry, so it could miss a gap that needs orbitals or charges to order, or atoms to pair.", "The remaining notes are on the crystal's structure and ground state.", "r²SCAN puts Cu's and Ag's filled d levels too high, so such a compound's gap is typically 0.6 to 1.1 eV too narrow, and can close."], "structure": {"cell": {"a": 7.512, "b": 7.683, "c": 10.589}, "sites": [["Cu", "4e", 0, 0.25, 0.6316], ["Sn", "4a", 0, 0, 0], ["Sb", "4c", 0.25, 0.25, 0.25], ["S", "8h", 0, 0.0059, 0.7557], ["S", "8i", 0.2415, 0.25, 0.9916]], "relaxed_in": "r²SCAN", "starting_structure": "a calculated one from the Alexandria database"}, "values": {"band_gap_eV": 0.0, "band_gap_with_spin_orbit_eV": 0.0}, "ground_state": {"method": "r²SCAN", "program": "dft", "energy_above_hull_meV_per_atom": 64, "band_gap_eV": 0.0, "band_gap_with_spin_orbit_eV": 0.0, "magnetic_order": "none"}, "notes_on_the_results": {"notes": ["The valence and conduction bands overlap, by at least 0.17 eV.", "When HSE06 is made self-consistent with spin–orbit coupling, any gap is still under 0.05 eV."]}, "run_times": {"this_property": ["HSE06 single point with band energies (14 atoms, 4×4×4 k-mesh, bands at 2 k-points): 1.9 min on 16 vCPUs (AMD EPYC).", "HSE06 single point (14 atoms, 4×4×4 k-mesh): 1.7 min on 16 vCPUs (AMD EPYC).", "HSE06+SOC single point with band energies (14 atoms, 4×4×4 k-mesh, bands at 1 k-point): 14 min on 32 vCPUs (AMD EPYC).", "Together these used 8.3 vCPU-hours."]}}